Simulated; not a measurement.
{"formula": "BiCu2O4", "space_group": "I4_1/a", "property": "a calculation that gave no result", "of": {"calculation": "the phonons' Boltzmann equation", "settings": {"functional": "r2SCAN", "temperature": 300, "grain": 100}}, "method": {"name": "the phonons' Boltzmann equation, for the crystal as relaxed in r²SCAN", "program": "dft"}, "notes": ["The remaining notes are on the crystal's structure and ground state.", "r²SCAN can choose the wrong magnetic order, or give one to a crystal that really has none."], "caution": "The crystal's structure or ground state is in some doubt; see the notes after the results.", "structure": {"origin_choice": 2, "cell": {"a": 5.781, "c": 9.705}, "sites": [["Bi", "4a", 0, 0.25, 0.125], ["Cu", "8d", 0, 0, 0.5], ["O", "16f", 0.1434, 0.0293, 0.3254]], "relaxed_in": "r²SCAN", "starting_structure": "a calculated one, made by putting other elements into a structure from the Materials Project or the Crystallography Open Database and relaxing it with the learned potential PET-OMat"}, "ground_state": {"method": "r²SCAN", "program": "dft", "energy_above_hull_meV_per_atom": 0, "magnetic_order": "antiferromagnetic"}, "notes_on_the_results": {"notes": ["The conductivity isn't settled, since in 2 of the first 2 pairs of displaced supercells the electrons settled with other magnetic moments than the crystal's at rest.", "The remaining notes are on the crystal's structure and ground state.", "In its magnetic order, a distortion strains the crystal by up to 1.6% and shifts atoms by up to 0.05 Å, which is averaged out in the structure that is given.", "Without a U, the gap in r²SCAN of a compound with moments on an open d shell can be several times too narrow."]}, "run_times": {"this_calculation": ["Drawing of randomly displaced supercells: 2 s on 4 vCPUs (AMD EPYC).", "r²SCAN single point, 4 runs (spin-polarised): from 57 s (42 atoms, 32 k-points) to 11 min (70 atoms, 20 k-points) on 16 vCPUs (AMD EPYC), summing to 15 min.", "Together these used 4.0 vCPU-hours."]}}